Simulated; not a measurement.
{"formula": "Ca2CoZnN", "space_group": "P4/mmm", "property": "magnetic moments under pressure", "method": {"name": "r²SCAN, from cells of slightly less and more volume with the shape and atoms relaxed, at 0 K", "program": "our DFT code", "known_error": "In our tests of r²SCAN on three strongly magnetic metals, the net moment's fall with pressure was within 12% of the measured one in two of them, but three times too small in YFe₂, and in 29 crystals whose d ln m/d ln V was 1 or more, another meta-GGA found no magnetic order in half, and typically differed by a factor of two in the rest."}, "notes": ["The remaining notes are on the crystal's structure and ground state.", "r²SCAN can give a metal moments that are too large, or that the real one lacks, and can choose the wrong order.", "r²SCAN puts the magnetic metals Cr, Fe and Co too low in energy beside many of their compounds, so this crystal's energy above the hull may be too high."], "structure": {"cell": {"a": 5.023, "c": 3.554}, "sites": [["Ca", "2e", 0, 0.5, 0.5], ["Co", "1a", 0, 0, 0], ["Zn", "1c", 0.5, 0.5, 0], ["N", "1b", 0, 0, 0.5]], "relaxed_in": "r²SCAN", "starting_structure": "a calculated one from the Alexandria database"}, "values": {"log_moment_slope_with_log_volume": 2.42, "hydrostatic_bulk_modulus_GPa": 65.0}, "ground_state": {"method": "r²SCAN", "program": "our DFT code", "energy_above_hull_meV_per_atom": 111, "magnetic_order": "antiferromagnetic"}, "repeats": [{"of": "a calculation under pressure", "report": ["This is VASP's calculation of the response to pressure, in r²SCAN, after the crystal was relaxed again.", "Under pressure: with 2% less and more volume (steps of 0.02 in ln V), and the shape and atoms relaxed, in the same magnetic order, the pressure changes by +1.36 and −1.20 GPa, which is a bulk modulus of 63.9 GPa.", "The integral of the spin density's size, which is 0.33 μB per atom, changes by −4.60% when squeezed and by +4.94% when stretched, so d ln m/d ln V is 2.38.", "To allow for noise, this repeat takes a kink 1.5 times as large as a first run would. It may leave a strained cell's shape less fully relaxed."], "run_times": {"this_calculation": ["The learned potential PET-OMat, finite-difference Hessian to precondition DFT's relaxation, 4 runs (10 atoms): 1 to 10 s each on 4 vCPUs (AMD EPYC), summing to 13 s."]}}], "notes_on_the_results": {"notes": ["With 2% less and more volume (steps of 0.02 in ln V), and the shape and atoms relaxed, in the same magnetic order, the pressure changes by +1.37 and −1.22 GPa, which is a bulk modulus of 65.0 GPa. Each 1% of volume changes a by 0.42% and c by 0.17%.", "The integral of the spin density's size, which is 0.33 μB per atom, changes by −4.59% when squeezed and by +5.10% when stretched, so d ln m/d ln V is 2.42."]}, "run_times": {"this_property": ["Our DFT code, r²SCAN relaxation in a fixed cell, 5 runs (10 atoms, 490 k-points, spin-polarised, 1 step): 11 to 25 s each on 16 vCPUs (AMD EPYC), summing to 83 s."]}}